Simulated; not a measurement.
{"formula": "Ba2YCoO5", "space_group": "P2_1/c", "property": "altermagnetism and spin splitting", "method": {"name": "r²SCAN+U (U = 2.3 eV on Co)", "program": "dft", "known_error": "Its classing of a given order agreed with a second analysis for all 137 antiferromagnets in our tests, so it is as sure as the calculated order and structure."}, "notes": ["The remaining notes are on the crystal's structure and ground state.", "In our tests on oxides, the gap in r²SCAN with a U missed measured ones by 0.5 eV on average, and was about as often too wide as too narrow.", "r²SCAN+U can choose the wrong magnetic order, or give one to a crystal that really has none."], "values": {"is_altermagnet": false, "largest_spin_moment_within_a_sphere_μB": 2.78, "best_other_order_less_best_altermagnet_meV_per_magnetic_atom": -3.8}, "structure": {"cell": {"a": 7.913, "b": 6.103, "c": 14.521, "beta": 121.57}, "sites": [["Ba", "4e", 0.1118, 0.2423, 0.1174], ["Ba", "4e", 0.3696, 0.738, 0.3601], ["Y", "4e", 0.1336, 0.2462, 0.3714], ["Co", "4e", 0.3464, 0.7393, 0.0924], ["O", "4e", 0.0276, 0.5507, 0.7744], ["O", "4e", 0.1638, 0.7411, 0.6343], ["O", "4e", 0.2555, 0.5349, 0.4856], ["O", "4e", 0.2866, 0.0368, 0.5225], ["O", "4e", 0.384, 0.2364, 0.8306]], "relaxed_in": "r²SCAN+U (U = 2.3 eV on Co)", "starting_structure": "a calculated one from the Materials Project"}, "ground_state": {"method": "r²SCAN+U", "program": "dft", "energy_above_hull_meV_per_atom": 2, "magnetic_order": "antiferromagnetic"}, "notes_on_the_results": {"notes": ["In the calculated order, spins are opposed in all of the Co–Co pairs at 4.95 Å and in all at 5.33 Å. The real crystal's pattern can be another.", "It isn't an altermagnet, since an inversion takes one spin's atoms to the other's, which makes the two spins' bands the same at every k-point. Of the orders that were searched, the best altermagnet lies 3.8 meV per Co higher. That compares the best order of each sort on the structure and k-points of the search's rougher runs, and so leaves out what each gains by relaxing."]}}